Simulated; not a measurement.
{"step": "Al(CH3CH(CH2)CH3)2* + NiCl2* → Al(CH3CH(CH2)CH3)2Cl* + NiCl*", "abbreviations": {"CH3CH(CH2)CH3": "isobutyl, C4H9"}, "face": "NiAl(110)", "about": "Part of a network of reactions for the thermal atomic layer deposition of NiAl on itself. The slab was cut from the crystal at rev-vdW-DF2's lattice (a = 2.881 Å), and is 6.2 Å thick, with its lowest 50% of atoms held and Al and Ni outermost. In rev-vdW-DF2 it had the lowest surface energy of 8 endings of 5 low-index faces that aren't polar, each in its smallest cell, at chemical potentials midway between those of the film's equilibria with its two neighbouring solids. In rev-vdW-DF2's tests of this slab with Cl, CO and an adatom, a finer k-mesh than the energies' moved an energy of adsorption by up to 0.02 eV (1.2%), a wider cell (where the site was the same) by 0.01 eV (1.1%), and more held layers by 0.04 eV (2.9%), where the percentages are of those energies' mean size.", "method": "Plane-wave PAW DFT in our DFT code. rev-vdW-DF2 made the structures and vibrations, from starts that learned potentials proposed, and r²SCAN+rVV10, optB88-vdW and RPBE are single points on those structures. optB88-vdW is close kin to rev-vdW-DF2, so their agreement shows little, and RPBE has no dispersion, so it binds large fragments too weakly. A star marks what is adsorbed. Each fragment is alone in its cell on a clean face, where a film that grows is crowded and rough. Energies are electronic, with no zero-point energy unless they say so. The slab is Al56Ni56, with its lowest 56 atoms held, in a cell of 1.64 nm² by 25 Å, with a dipole correction. Its k-mesh is 2×2 shifted for structures and 3×3 for energies, which are extrapolated from a Gaussian smearing of 0.2 eV. Each energy had a search for lower electronic states. rev-vdW-DF2's also tested for a magnet, and the other methods have spin only where it found one. Wavenumbers are with the slab held still, so by the reduced mass the stretch of a bond to one of its atoms is too low, by up to about half where that atom is much the lighter. Reactants and products are each at their lowest found, and apart, from runs that aren't among those timed here. For a metal complex that any cycle doses, a whole silane, H2, O2, O3 and N2O, that is only among the forms in which it lands from the gas. Atoms count as bonded within 1.22 times the sum of their covalent radii plus 0.1 Å, and hollows of different stacking aren't told apart.", "search": "The learned potential PET-MAD began 18 scans and 40 guesses with the bonds half made, and refined the lowest, which it also tried at 24 other places. Another learned potential climbed from 32 copies of the lowest tops. DFT tried 3 of the lowest paths, and a lower one may exist. Moves between sites and conformers are taken to be faster than the step. One calculator jumped between all these structures, which is the likely cause of any warning on its trajectory's energy.", "known_errors": ["Against 15 barriers of small molecules on Ru, Rh, Ir and NiAl, derived from measurements (three are those of functionals that match molecular beams, one of them RPBE), the mean absolute error was 0.41 eV (46% of the mean size) in rev-vdW-DF2, 0.50 (55%) in r²SCAN+rVV10, 0.35 (39%) in optB88-vdW and 0.16 (18%) in RPBE. On average rev-vdW-DF2 put the 7 from the gas 0.56 eV (77%) too low, the 5 splittings on the surface 0.29 eV (31%) too low and the 3 recombinations 0.28 eV (22%) too high. In rev-vdW-DF2, 29 differences between them of over 0.2 eV (0.87 on average) were 58% off, and 86% had the right sign. So rev-vdW-DF2 missed our pass mark (0.2 eV and 25%, with differences under 50% off and 85% right in sign). RPBE met it. Trends between faces are barely tested. No measured case had a halogen, a precursor or a large ligand, or was on Mo or a silicide.", "In all 26 whole reactions that were checked against tabulated enthalpies (of metal halides, carbonyls and RuO₄), all four methods put the way from the gaseous precursor to the film too far uphill, by a mean 1.6 to 1.9 eV a molecule (47% to 57% of the mean size). Their spread doesn't show this error, and how it's shared among the steps is unknown.", "A random 162 steps were searched again on PET-MAD alone, about three times as hard and from another seed. In rev-vdW-DF2 its top was over 0.1 eV lower (about 14% of a typical barrier) in 24, and that much higher in 11. Only 10 of the lower ones were converged saddles that lead to the products, and those were at most 0.5 eV lower.", "As a test of the program alone, VASP made r²SCAN+rVV10 single points on the same structures for 1099 steps of smaller fragments without spin. Its barriers differed from our DFT code's by a mean 0.004 eV (0.6% of their mean size), and by at most 0.03."], "outcome": "The top is a saddle that was converged on DFT's forces, with a negative curvature along its mode. DFT relaxations from its two sides gave the structures before and after it. Those could stop at 0.05 eV/Å, so either may be a shelf and no true minimum.", "top_above_the_reactants_eV": {"r²SCAN+rVV10": 0.38, "optB88-vdW": 0.4, "RPBE": 0.59}, "reaction_energy_eV": {"rev-vdW-DF2": -0.04, "r²SCAN+rVV10": 0.04, "optB88-vdW": -0.1, "RPBE": 0.07, "range": "0.17 eV, of values near zero (0.14 eV without RPBE)", "signs": "differ"}, "rates": {"about": "By transition-state theory, at kT/h over the highest in free energy of the top and the two sides, with no tunnelling, diffusion or count of equivalent paths. Where two fragments meet, a constant is per site, and is to be multiplied by both coverages. The adsorbate's atoms vibrate harmonically on a rigid slab, with imaginary modes and those under 50 cm⁻¹ raised to that, which understates the entropy of what is loosely bound.", "°C": [200, 300, 400], "forward": {"rev-vdW-DF2_zero_point_change_to_the_top_eV": 0.0, "rev-vdW-DF2_prefactor_over_the_top_at_300_°C_per_s": "2.0e+12", "log10_rate_constant_per_s": {"rev-vdW-DF2": [7.7, 8.5, 9.1], "r²SCAN+rVV10": [8.2, 8.9, 9.4], "optB88-vdW": [7.9, 8.7, 9.2], "RPBE": [5.9, 7.1, 7.8], "range": [2.3, 1.8, 1.6], "range_without_RPBE": [0.5, 0.4, 0.3]}}, "backward": {"rev-vdW-DF2_zero_point_change_to_the_top_eV": 0.01, "rev-vdW-DF2_prefactor_over_the_top_at_300_°C_per_s": "1.4e+13", "log10_rate_constant_per_s": {"rev-vdW-DF2": [8.1, 9.0, 9.6], "r²SCAN+rVV10": [9.4, 10.1, 10.6], "optB88-vdW": [7.7, 8.6, 9.3], "RPBE": [7.5, 8.5, 9.2], "range": [1.9, 1.6, 1.4], "range_without_RPBE": [1.7, 1.5, 1.3]}}}, "in_rev-vdW-DF2": {"apart": {"Al(CH3CH(CH2)CH3)2*": "Al to 2 Al and 2 Ni", "NiCl2*": "Ni to 2 Al and 2 Ni; Cl to 1 Al (×2)", "Al(CH3CH(CH2)CH3)2Cl*": "Al to 1 Al and 1 Ni; Cl to 1 Al", "NiCl*": "Ni to 2 Al and 2 Ni; Cl to 1 Al"}, "along_the_path": {"before": {"eV_against_the_top_on_the_structures_mesh": -0.37, "parting_Ni28–Cl29_Å": 2.17, "forming_Al1–Cl29_Å": 4.66, "bonded": "Al to 2 Al and 2 Ni; Ni to 2 Al and 2 Ni; Cl to 1 Ni (×2)"}, "top": {"eV_against_the_top_on_the_structures_mesh": 0.0, "parting_Ni28–Cl29_Å": 3.04, "forming_Al1–Cl29_Å": 3.6, "bonded": "Al to 2 Al and 2 Ni; Ni to 2 Al and 2 Ni; Cl to 1 Al and 1 Ni; Cl to 1 Ni"}, "after": {"eV_against_the_top_on_the_structures_mesh": -0.05, "parting_Ni28–Cl29_Å": 3.6, "forming_Al1–Cl29_Å": 2.58, "bonded": "Al to 2 Al and 2 Ni; Ni to 2 Al and 2 Ni; Cl to 1 Al and 1 Ni; Cl to 1 Ni"}}, "at_the_top": {"bonds_to_the_slab_Å": {"Al1–Ni(s)": [2.44, 2.8], "Al1–Al(s)": [2.98, 3.03], "Ni28–Al(s)": [2.27, 2.29], "Ni28–Ni(s)": [2.51, 2.63], "Cl29–Al(s)": [2.32], "Cl29–Ni(s)": [2.5], "Cl30–Ni(s)": [2.46]}, "own_bonds_Å": {"Al1–C2": 2.01, "C2–C5": 1.54, "C5–C7": 1.53, "C5–C11": 1.53, "Al1–C15": 2.01, "C15–C18": 1.54, "C18–C20": 1.53, "C18–C24": 1.53, "Ni28–Cl30": 2.14}, "bader_charge_e": -1.26, "bader_charges_e": {"Al1": 1.93, "C2": -0.68, "C5": 0.08, "C7": 0.02, "C11": 0.02, "C15": -0.68, "C18": 0.08, "C20": 0.02, "C24": 0.02, "Ni28": -0.51, "Cl29": -0.71, "Cl30": -0.51}, "work_function_eV": {"clean": 4.87, "with_it": 4.79}, "d_band_centre_of_the_bonded_atoms_when_clean_eV": -1.54, "largest_move_of_a_slab_atom_Å": 0.21, "wavenumbers_cm-1": "19 27 35 39 48 54 61 67 73 75 82 87 104 112 119 160 167 190 191 205 219 238 239 261 268 312 331 340 365 379 410 413 567 592 630 674 795 800 893 893 926 928 937 938 972 988 1035 1043 1135 1138 1152 1154 1175 1178 1287 1291 1292 1298 1342 1346 1361 1363 1378 1382 1426 1429 1435 1436 1445 1447 1449 1452 2776 2827 2869 2877 2908 2914 2916 2920 2923 2926 2967 2983 2986 2987 2991 2992 2995 3000", "structure_Å": "Al1 0.00 0.00 2.07; C2 -1.10 1.31 3.13; H3 -1.28 0.79 4.09; H4 -2.11 1.46 2.69; C5 -0.44 2.67 3.39; H6 -0.25 3.16 2.41; C7 0.91 2.51 4.10; H8 1.37 3.49 4.30; H9 0.79 1.99 5.06; H10 1.62 1.93 3.49; C11 -1.37 3.61 4.16; H12 -0.91 4.60 4.31; H13 -2.32 3.75 3.62; H14 -1.61 3.19 5.16; C15 1.03 -1.35 3.14; H16 2.00 -1.56 2.64; H17 1.30 -0.82 4.08; C18 0.35 -2.68 3.50; H19 -0.07 -3.13 2.58; C20 -0.81 -2.47 4.48; H21 -0.44 -2.05 5.43; H22 -1.32 -3.42 4.70; H23 -1.57 -1.77 4.08; C24 1.35 -3.69 4.06; H25 2.16 -3.89 3.34; H26 1.81 -3.31 4.99; H27 0.86 -4.65 4.29; Ni28 -2.78 -4.34 1.53; Cl29 -3.32 -1.37 1.86; Cl30 -1.64 -5.89 2.46; Al(s) -1.57 1.50 -0.04; Al(s) 0.86 -1.93 -0.04; Ni(s) -1.40 -0.97 -0.16; Ni(s) 0.79 0.60 -0.16; Al(s) -4.04 -5.32 -0.09; Al(s) -1.44 -3.54 -0.14; Ni(s) -1.55 -6.10 0.01; Ni(s) -3.94 -2.82 -0.09; Al(s) -3.98 -0.15 0.00"}}, "notes": ["Whatever has over nine atoms other than H is in a wider cell than the rest. Each energy is taken against its own cell's clean slab."], "doubts": ["Some of these results are doubtful; see the notes after them."], "notes_on_the_results": {"doubts": ["On a rigid slab the saddle has no imaginary mode, so its lowest one is left out of the rates."]}, "run_times": ["a search for a fragment's poses with the learned potential PET-MAD (139 atoms): 1,606 s on 16 vCPUs (Intel Xeon).", "a search for a step's saddles with the learned potential PET-MAD (142 atoms): 4,516 s on 16 vCPUs (AMD EPYC).", "rev-vdW-DF2 search for a saddle and its ends in our DFT code, with the learned potential PET-MAD choosing the steps (142 atoms): 4,442 s on 16 vCPUs (AMD EPYC).", "rev-vdW-DF2 relaxation of a slab in our DFT code (112 atoms): 39 s on 16 vCPUs (AMD EPYC).", "rev-vdW-DF2 single point on a slab in our DFT code, with a search for lower electronic states, 3 runs (112 to 142 atoms): 30 to 975 s each on 16 vCPUs (AMD EPYC, Intel Xeon).", "r²SCAN+rVV10 single point on a slab in our DFT code, with a search for lower electronic states, 2 runs (112 to 142 atoms): 181 to 858 s each on 16 vCPUs (AMD EPYC, Intel Xeon).", "optB88-vdW single point on a slab in our DFT code, with a search for lower electronic states, 2 runs (112 to 142 atoms): 49 to 80 s each on 16 vCPUs (AMD EPYC).", "RPBE single point on a slab in our DFT code, with a search for lower electronic states, 2 runs (112 to 142 atoms): 39 to 83 s each on 16 vCPUs (AMD EPYC).", "searches for saddles and their ends with a learned potential, and not DFT (142 atoms): 29 s on one shared H100.", "rev-vdW-DF2 force constants of an adsorbate by finite differences in our DFT code, 5 runs (142 atoms): 949 to 1,439 s each on 16 vCPUs (AMD EPYC, Intel Xeon)."]}